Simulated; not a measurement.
{"series": "Loss of NMe3 from Zr(NMe3)Z4 as a neutral molecule, in the gas", "what_changes": "the ligand Z, which stays", "about": "These values are gathered from the members' own records, and the series may have further members that aren't given here. A pair of members is compared in the methods that have both. The methods disagree on it if two put it in opposite orders, each by more than any stated margin, and it's otherwise too close to tell if one is within that margin. Signs are counted likewise. A percentage is null where the mean size is within the margin. Agreement between methods doesn't show that they're right.", "quantities": [{"quantity": "the reaction's enthalpy at 298 K, in kJ/mol", "methods_and_checks": ["Single points, in Gaussian bases, on PBE0-D3(BJ) structures, with shared vibrational and spin–orbit terms. CCSD(T) is in a triple-zeta basis, with MP2's correction to quadruple zeta. A member may never have been made. The check that follows covers only the members that are marked as within it. On 25 measured binding enthalpies of neutral ligands (mostly CO on transition metals, and amines and ethers on group 13), ωB97M-V is off by a mean of 13 kJ/mol (12%), and misses the marks that were set beforehand."], "members": [{"member": "ZrF4(NMe3) (Z = F)", "ωB97M-V": 111.1, "PBE0-D3(BJ)": 101.9, "r²SCAN-D4": 106.2, "ωB97M(2)": 113.3, "CCSD(T)": 118.5}, {"member": "ZrCl4(NMe3) (Z = Cl)", "ωB97M-V": 101.6, "PBE0-D3(BJ)": 94.2, "r²SCAN-D4": 90.6, "ωB97M(2)": 104.0, "CCSD(T)": 106.5}, {"member": "Zr(OMe)4(NMe3) (Z = OMe, methoxo)", "ωB97M-V": 71.8, "PBE0-D3(BJ)": 63.4, "r²SCAN-D4": 67.9, "ωB97M(2)": 72.2, "CCSD(T)": 76.2}], "agreement": {"margin": 4.0, "all methods": {"on_each_member's_sign": {"agree": 3, "disagree": 0}, "on_each_pair's_order": {"agree": 3, "disagree": 0}}, "PBE0-D3(BJ) against ωB97M-V": {"on_each_member's_sign": {"agree": 3, "disagree": 0}, "on_each_pair's_order": {"agree": 3, "disagree": 0}, "mean_difference": -8.33, "mean_absolute_difference_as_percent_of_the_mean_size": 8.8, "mean_absolute_difference_in_changes_between_members_as_percent_of_their_mean_size": 4.6}, "r²SCAN-D4 against ωB97M-V": {"on_each_member's_sign": {"agree": 3, "disagree": 0}, "on_each_pair's_order": {"agree": 3, "disagree": 0}, "mean_difference": -6.6, "mean_absolute_difference_as_percent_of_the_mean_size": 7.0, "mean_absolute_difference_in_changes_between_members_as_percent_of_their_mean_size": 18.1}, "ωB97M(2) against ωB97M-V": {"on_each_member's_sign": {"agree": 3, "disagree": 0}, "on_each_pair's_order": {"agree": 3, "disagree": 0}, "mean_difference": 1.67, "mean_absolute_difference_as_percent_of_the_mean_size": 1.8, "mean_absolute_difference_in_changes_between_members_as_percent_of_their_mean_size": 5.1}, "CCSD(T) against ωB97M-V": {"on_each_member's_sign": {"agree": 3, "disagree": 0}, "on_each_pair's_order": {"agree": 3, "disagree": 0}, "mean_difference": 5.57, "mean_absolute_difference_as_percent_of_the_mean_size": 5.9, "mean_absolute_difference_in_changes_between_members_as_percent_of_their_mean_size": 7.6}}}, {"quantity": "the length of the bond that breaks, in Å", "methods_and_checks": ["Relaxed in PBE0-D3(BJ), in the DFT code. On 33 measured gas-phase bond lengths, PBE0-D3(BJ) is off by a mean of 0.009 Å (0.5%), and passes the marks that were set beforehand."], "members": [{"member": "ZrF4(NMe3) (Z = F)", "PBE0-D3(BJ)": 2.464}, {"member": "ZrCl4(NMe3) (Z = Cl)", "PBE0-D3(BJ)": 2.501}, {"member": "Zr(OMe)4(NMe3) (Z = OMe, methoxo)", "PBE0-D3(BJ)": 2.508}]}]}